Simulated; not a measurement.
{"formula": "Ag2CuZnF6", "space_group": "P2_1/c", "property": "electric field gradients and quadrupole couplings", "method": {"name": "r²SCAN+U (U = 3 eV on Cu)", "program": "dft", "known_error": "In our tests on 74 crystals, none a known magnet or with a U, 83 quadrupole couplings lay typically 10% from the measured ones, but small ones can be far off, and in four salts with nearly degenerate d orbitals Fe's Mössbauer splittings were mostly 1.6 to 3 times too large."}, "notes": ["The gradients are for atoms at rest. Vzz is the tensor's principal value of largest size. A coupling is the size of eQVzz/h, for the isotope's tabulated quadrupole moment Q (Stone, IAEA, INDC(NDS)-0833, 2021). A site's number counts its element's sites in the structure's order.", "The gradients are those of the magnetic state, whose order, uneven filling of the orbitals or slight distortion can give a site a gradient or an asymmetry that the structure's symmetry forbids. Where it makes a site's atoms differ, the largest is given. An NQR line leaves out the hyperfine field of that order, which would split it.", "The remaining notes are on the crystal's structure and ground state.", "In our tests on five chlorides and bromides, the gap in r²SCAN with a U was up to 1.5 eV too narrow. We have tested no fluoride, whose gap may be several eV too narrow.", "r²SCAN+U can choose the wrong magnetic order, or give one to a crystal that really has none.", "Where Cu is beyond divalent, the gap and the moments can be false: r²SCAN with a U gave both to LaCuO₃, whose films are paramagnetic metals (Wang et al., arXiv:2504.07369, 2025)."], "caution": "The crystal's structure or ground state is in some doubt; see the notes after the results.", "structure": {"cell": {"a": 5.453, "b": 5.47, "c": 9.904, "beta": 122.85}, "sites": [["Ag", "4e", 0.2413, 0.0334, 0.7495], ["Cu", "2a", 0, 0, 0], ["Zn", "2d", 0.5, 0, 0.5], ["F", "4e", 0.158, 0.2094, 0.4653], ["F", "4e", 0.2541, 0.6948, 0.4637], ["F", "4e", 0.3354, 0.0154, 0.2665]], "relaxed_in": "r²SCAN+U (U = 3 eV on Cu)", "starting_structure": "a calculated one from the Alexandria database"}, "values": {"sites": {"Ag": {"Vzz_1e21_V_per_m2": -2.86, "asymmetry": 0.77}, "Cu": {"Vzz_1e21_V_per_m2": -25.1, "asymmetry": 0.03, "Vzz_axis": "at 89° to its shortest bond (to F)", "isotope": "63Cu", "quadrupole_coupling_size_MHz": 133, "highest_NQR_line_MHz": 66.7}, "Zn": {"Vzz_1e21_V_per_m2": -3.66, "asymmetry": 0.13, "isotope": "67Zn", "quadrupole_coupling_size_MHz": 10.8, "highest_NQR_line_MHz": 3.23}, "F1": {"Vzz_1e21_V_per_m2": 9.07, "asymmetry": 0.29}, "F2": {"Vzz_1e21_V_per_m2": 8.93, "asymmetry": 0.3}, "F3": {"Vzz_1e21_V_per_m2": 5.26, "asymmetry": 0.38}}}, "ground_state": {"method": "r²SCAN+U", "program": "dft", "energy_above_hull_meV_per_atom": 5, "magnetic_order": "antiferromagnetic"}, "notes_on_the_results": {"notes": ["Among the atoms of Cu, Vzz lies along 2 different directions.", "By Löwdin's projections, Cu's d orbitals hold 9.16 electrons, and dxy + dx²−y² − (dxz + dyz)/2 − dz² is −0.78, with z along the axis of Vzz. These counts move charge from anions to cations, so they compare only between sites with like neighbours, and to about 0.03 electron. A positive imbalance makes Vzz more positive, but uneven p orbitals, which aren't counted, often outweigh it.", "The remaining notes are on the crystal's structure and ground state.", "The electrons with a U may settle in several states, and this is the lowest that a search found in this cell."]}, "run_times": {"this_property": ["r²SCAN+U single point with electric field gradients (40 atoms, 96 k-points, spin-polarised): 1.7 min on 16 vCPUs (AMD EPYC).", "r²SCAN+U single point (40 atoms, 96 k-points, spin-polarised): 2.5 min on 16 vCPUs (AMD EPYC).", "Together these used 67 vCPU-minutes."]}}